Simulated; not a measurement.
{"formula": "NdGa2", "space_group": "P6/mmm", "property": "surface energy and work function", "of": {"face": "(1 0 -1 1)", "termination": "Ga, with Nd at 0.47 Å beneath it as cut"}, "method": {"name": "r²SCAN on a slab", "program": "our DFT code", "known_error": "In our r²SCAN tests, work functions were 0.2 eV too low on average and up to 0.7 (37 faces of 16 crystals), and five elements' mean surface energies within 21% of measurement; compounds' are untested."}, "notes": ["The surface stress is rough: in our test on one face of a metal, it went from 0.8 to 1.9 N/m with the mesh and the thickness.", "The cut breaks 24.9 Nd–Ga (3.27 Å) and 4.2 Ga–Ga (2.45 Å) bonds per nm², for the two new faces together.", "The slab is bare and stoichiometric. A learned potential (PET-OMat) chose its cut and starting positions, from which r²SCAN relaxed it. A reconstruction may have been missed, and no other thickness was tried.", "The remaining notes are on the crystal's structure and ground state.", "Nd is calculated as trivalent, with its 4f electrons held in the core, so their moment and levels are left out. Its PAW file is pslibrary's, regenerated with an added f projector that was set by agreement with VASP."], "structure": {"cell": {"a": 4.242, "c": 4.323}, "sites": [["Nd", "1a", 0, 0, 0], ["Ga", "2d", "1/3", "2/3", 0.5]], "relaxed_in": "r²SCAN", "starting_structure": "a measured one from the Crystallography Open Database", "slab": {"atoms": 18, "thickness_A": 16.8, "surface_cell": {"a": 4.24, "b": 6.06, "gamma": 69.5}}}, "values": {"surface_energy_J_per_m2": 1.1, "work_function_eV": 3.88, "tensile_surface_stress_averaged_over_directions_N_per_m": 0.8, "outer_atoms_move_out_from_slab_middle_A": {"Ga": -0.15}}, "ground_state": {"method": "r²SCAN", "program": "our DFT code", "energy_above_hull_meV_per_atom": 0, "magnetic_order_without_4f_moments": "none"}, "run_times": {"this_property": ["The learned potential PET-OMat, first guess at the structure, which DFT may not use (3 atoms): 6 s on 4 vCPUs (Intel Xeon).", "The learned potential PET-OMat, screening and relaxations of candidate slabs, 3 runs (at most 112 atoms): from 31 s (1 face) to 2.4 min (12 faces) on 16 vCPUs (AMD EPYC), summing to 3.5 min.", "Our DFT code, r²SCAN relaxation in a fixed cell, 4 runs (cell with vacuum): from 12 s (12 atoms, 81 k-points, 4 steps) to 44 s (18 atoms, 81 k-points, 6 steps) on 16 vCPUs (AMD EPYC), summing to 1.8 min.", "Our DFT code, r²SCAN single point, 3 runs (cell with vacuum): from 20 s (12 atoms, 169 k-points) to 35 s (24 atoms, 91 k-points) on 16 vCPUs (AMD EPYC), summing to 83 s.", "Our DFT code, r²SCAN single point, 5 runs: from 12 s (3 atoms, 2,535 k-points) to 78 s (3 atoms, 4,056 k-points) on 4 vCPUs (AMD EPYC), summing to 3.8 min.", "Together these used 2.0 vCPU-hours.", "These runs were for 4 cuts of its faces together."]}}